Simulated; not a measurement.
{"formula": "Pb2FePaO8", "space_group": "Cmmm", "property": "magnetic ground state among collinear orders", "method": {"name": "r²SCAN", "program": "dft", "known_error": "On insulators without a U in our tests, it told rightly whether a magnet has a net moment or is an antiferromagnet in 124 of 135, missed measured ordered moments by 0.4 μB on average, and gave an order to 9 of 22 that really have none. Its competing phases and elements may have used any of our builds. Put on one zero, their energies agreed within 0.13 meV per atom in nine of ten, but about one magnetic run in fifty ended in another state."}, "notes": ["The moments are spins alone, and a site's is that within a sphere whose radius is about 0.4 of its atom's shortest bond.", "A label such as O1 counts that element's sites, in the structure's order.", "The values with spin–orbit coupling rest on a further run, with no atom moved and the spins started along c. All the others leave it out.", "Few compounds of Pa have been made, so a missing competing phase is likelier than usual."], "caution": "Some of these results are doubtful; see the notes after them.", "structure": {"cell": {"a": 6.982, "b": 7.042, "c": 6.624}, "sites": [["Pb", "4k", 0, 0, 0.237], ["Fe", "2b", 0.5, 0, 0], ["Pa", "2c", 0.5, 0, 0.5], ["O", "4i", 0, 0.2109, 0], ["O", "4j", 0, 0.1898, 0.5], ["O", "8o", 0.3134, 0, 0.2385]], "relaxed_in": "r²SCAN", "starting_structure": "a calculated one from the Alexandria database"}, "values": {"magnetic_order": "antiferromagnetic", "kind_of_order_is_decided_in_this_method": true, "net_moment_μB_per_formula_unit": 0.0, "site_moments_μB": {"Fe": [3.91, -3.91], "O1": [0.05, -0.05], "O3": [0.1, -0.1]}, "with_spin_orbit": {"sizes_of_spin_moments_μB": {"Fe": 3.91}}, "without_it_on_the_same_k_points": {"sizes_of_spin_moments_μB": {"Fe": 3.91}}, "list_of_orders": [{"order": "the ground state's order (spins opposed in half of the Fe–Fe pairs at 4.96 Å and all at 6.63 Å)", "energy_meV_per_magnetic_atom": -31}, {"order": "spins opposed in half of the Fe–Fe pairs at 4.96 Å and none at 6.63 Å", "energy_meV_per_magnetic_atom": -30}, {"order": "spins opposed in all of the Fe–Fe pairs at 4.96 Å and all at 6.63 Å", "energy_meV_per_magnetic_atom": -16.2}, {"order": "spins opposed in all of the Fe–Fe pairs at 4.96 Å and none at 6.63 Å", "energy_meV_per_magnetic_atom": -15.1}, {"order": "parallel spins", "energy_meV_per_magnetic_atom": 0}]}, "ground_state": {"method": "r²SCAN", "program": "dft", "energy_above_hull_meV_per_atom": 81}, "notes_on_the_results": {"notes": ["By their coarse meshes of k-points, the list's energies can be several meV off.", "Spins are opposed in half of the Fe–Fe pairs at 4.96 Å and in all at 6.62 Å. The spins form alternating (111) layers, 4.0 Å apart.", "This is the lowest state found from seven collinear starts. The list's distances and energies, per Fe, are from rougher runs with fewer k-points, on the structure relaxed from parallel spins. With the two compared states relaxed and with the full k-points, this state lies 31 meV per Fe below parallel spins. The list leaves out further states, from −0.9 up.", "Without a U, the gap in r²SCAN of a compound with moments on an open d shell can be several times too narrow."]}}